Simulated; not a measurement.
{"formula": "MgMn2(PO4)2F2", "space_group": "P-1", "property": "effective masses", "method": {"name": "r²SCAN+U without spin–orbit coupling or phonons, as the bare bands' conductivity masses, averaged over each edge's carriers at 300 K", "program": "The DFT code and BoltzTraP2 26.3.1"}, "notes": ["A carrier's mass is the harmonic mean over directions.", "The distance to the next band is the least at one k-point, among the states within 0.1 eV of the edge.", "The moments are held in their order, which a real crystal may have lost at 300 K. Another order, even of nearly the same energy, can halve or double a heavy mass.", "Values are capped at 50 mₑ. A heavier mass is only rough, and the interpolation's noise can make it far too light.", "These masses can depend strongly on the U, and with the same U two codes differed by a quarter in one of our tests. Real carriers in such a crystal may hop as small polarons, which are left out.", "The remaining notes are on the crystal's structure and ground state.", "In our tests on oxides, the gap in r²SCAN with a U missed measured ones by 0.5 eV on average, and was about as often too wide as too narrow.", "r²SCAN+U can choose the wrong magnetic order, or give one to a crystal that really has none."], "caution": "Some of these results are doubtful; see the notes after them.", "structure": {"cell": {"a": 5.084, "b": 5.345, "c": 7.204, "alpha": 109.44, "beta": 106.89, "gamma": 91.3}, "sites": [["Mg", "1a", 0, 0, 0], ["Mn", "1c", 0, 0.5, 0], ["Mn", "1f", 0.5, 0, 0.5], ["P", "2i", 0.3951, 0.5924, 0.745], ["O", "2i", 0.1919, 0.6776, 0.8738], ["O", "2i", 0.3037, 0.317, 0.0982], ["O", "2i", 0.341, 0.2888, 0.6483], ["O", "2i", 0.3483, 0.7459, 0.5985], ["F", "2i", 0.134, 0.8858, 0.2357]], "relaxed_in": "r²SCAN+U (U = 1.7 eV on Mn)", "starting_structure": "a calculated one from the Materials Project"}, "values": {"electron_mass_mₑ": 5.9, "electron_masses_by_direction_mₑ": {"at 5° from [11−1]": 2.1, "at 17° from [1−10]": 36, "at 15° from [111]": "over 50"}, "electron_density_of_states_mass_mₑ": 9.9, "effective_density_of_conduction_states_at_300_K_per_cm3": 7.8e+20, "distance_to_the_next_conduction_band_of_its_spin_eV": 0.15, "hole_mass_mₑ": 8.9, "hole_masses_by_direction_mₑ": {"at 8° from [111]": 4.1, "at 16° from [1−11]": 13, "at 20° from a": "over 50"}, "hole_density_of_states_mass_mₑ": 10, "effective_density_of_valence_states_at_300_K_per_cm3": 8.1e+20, "distance_to_the_next_valence_band_of_its_spin_eV": 0.06}, "ground_state": {"method": "r²SCAN+U", "program": "dft", "energy_above_hull_meV_per_atom": 55, "magnetic_order": "antiferromagnetic"}, "notes_on_the_results": {"notes": ["Electrons: 2.12 mₑ at 5° from [11−1], 35.5 at 17° from [1−10] and 120 at 15° from [111], with a harmonic mean of 5.90. Their density-of-states mass, with all bands and valleys, is 9.88 mₑ. At the edge's own wavevector, the next band of its spin lies 0.33 eV higher. Among the states within 0.1 eV of the edge, that vertical distance falls to about 0.15 eV.", "Holes: 4.13 mₑ at 8° from [111], 12.8 at 16° from [1−11] and 55 at 20° from a, with a harmonic mean of 8.86. Their density-of-states mass, with all bands and valleys, is 10.2 mₑ. At the edge's own wavevector, the next band of its spin lies 0.12 eV lower. Among the states within 0.1 eV of the edge, that vertical distance falls to about 0.06 eV.", "The gap of these bands, 1.74 eV, is well under HSE06's, 3.32, but HSE06 can overstate the gaps of such compounds, so either may be the nearer.", "The magnetic cell is twice as large as the crystal's primitive cell. That folds the bands, so the next band can be the same one, brought from another wavevector.", "The remaining notes are on the crystal's structure and ground state.", "Learned potentials relaxed some other structures of this formula and put them higher, and DFT didn't calculate them, so one may still be lower."], "on_the_method": {"known_error": "We have no test on magnets or on bands as narrow as its electrons' and holes', whose masses depend strongly on the functional and the U, and whose real carriers often hop as small polarons."}}, "run_times": {"this_property": ["r²SCAN+U single point with band energies, 5 runs (30 atoms, 120 k-points, spin-polarised): from 26 s (bands at 7 k-points) to 2.2 min (bands at 320 k-points) on 16 vCPUs (AMD EPYC), summing to 6.5 min.", "BoltzTraP2, band interpolation and Boltzmann transport (30 atoms, 12 bands, 347 irreducible k-points): 9 s on 4 vCPUs (Intel Xeon).", "Together these used 1.7 vCPU-hours."]}}